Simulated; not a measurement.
{"material": "amorphous SiO₂/largely crystalline HfO₂ with an oxide layer of 75% Sr and 25% Al", "family": "dipole layers between amorphous silica and largely crystalline hafnia", "design": {"dopant": "Al", "codopant": "Sr", "share": 75}, "added_cations_1e14_per_cm2": {"Al": 1.81, "Sr": 5.44}, "method": "Learned potentials made this structure. NEP89 quenched the two films, and PET-MAD relaxed them, and then, with every mass set to 25 u, melted the middle of the stack at 5000 K, held it at 3200 K for 4.5 ps, cooled it to 1400 K in 9 ps and then to 100 K, and relaxed it. r²SCAN at 500 eV (PAW, Γ point, dipole correction) then relaxed it for up to 12 steps, towards 0.12 eV/Å. Atoms tagged 0 stayed where the potentials put them, and those tagged 2 moved as one body. The undoped stacks' and crystalline oxides' values were calculated beforehand in the DFT code, with the same PAW files. A threshold shift is the vacuum step of a blank, which is the same stack with a layer of HfO₂, less this stack's.", "check_against_measurements": "This method missed its check: for six elements, differences between mean shifts were 0.32 V off, where 0.25 was allowed and predicting no change gives 0.44. That supports a large change's direction, and not its size. The other quantities are unchecked. Measured with Al alone, in other stacks: +40 mV for each 10¹⁴/cm² (Suarez-Segovia et al., IEEE Electron Device Letters), and +0.12 V for 0.56 nm of its oxide (Zheng et al., IEEE Transactions on Electron Devices, 2022). Measured with Sr alone, in other stacks: the most negative of five caps of unknown dose (Kirsch et al., Applied Physics Letters, 2008), whose shifts were 0.25 to 0.6 V in size (Sivasubramani et al., VLSI Symposium 2007).", "limits": "There is no silicon channel, gate metal or fixed charge, and the layer was put at the interface by hand. The potentials have no explicit long-range electrostatics. PET-MAD's energies favour large dipoles more than r²SCAN's do, so it probably exaggerates differences between layers. The slab's free faces can set its gap. The melt's height is fixed by an assumed volume for each oxide, which the added thickness mostly repeats.", "note": "This is one small glass. Its step scatters from glass to glass by 0.6 to 1.2 V, depending on the layer, so only the mean of many is a prediction. A state's shares are as the DFT code divides it among the atoms, and another division would give other shares.", "zero_of_the_shifts": "The blank only adds HfO₂ to HfO₂, which should shift nothing, yet its vacuum step lies 0.26 ± 0.05 V from that of the stack with no layer, for an unknown cause. So the zero of these shifts is unsure by about that much, and those from the blank were mostly more negative than the measured ones.", "threshold_shift_of_all_cells_V": {"mean": -0.864, "standard_error": 0.083, "cells": 128, "mean_from_the_stack_with_no_layer": -0.599}, "r2SCAN": {"vacuum_step_hafnia_less_silica_eV": 0.729, "slab_gap_eV": 3.057, "highest_filled_state_shares": {"O": 0.94, "Si": 0.0, "Hf": 0.05, "Sr": 0.0, "Al": 0.0}, "lowest_empty_state_shares": {"O": 0.68, "Si": 0.27, "Hf": 0.0, "Sr": 0.04, "Al": 0.0}, "threshold_shift_V": -2.095, "largest_force_left_eV_per_angstrom": 0.079, "dopants": {"Al": {"effective_coordination_number": 3.99, "oxygen_bond_angstrom": 1.775, "share_of_its_oxygens_on_Si": 0.25, "share_of_its_oxygens_on_Hf": 0.62}, "Sr": {"effective_coordination_number": 4.76, "oxygen_bond_angstrom": 2.507, "share_of_its_oxygens_on_Si": 0.46, "share_of_its_oxygens_on_Hf": 0.54}}, "Si_O_Si_bridges": 43, "oxygens_on_one_Si": 10, "O_O_bonds": 0}, "structure_from_the_learned_potentials": {"cell_angstrom": [10.5, 10.5, 29.0], "elements": "O O O O O Si Si O Si Si Si Si O O O O O O Si O O O Si O Si Si O Si Si O O O O O O Si O O O O Si O O O O Si Si Si O O O Si Si Si O O O O O O O Si O O O Si O O Si Si O O Hf O O O Hf Hf O O O O Hf O O Hf O O Hf O Hf O O O Hf O O O O O Hf Hf O O O O O O O Hf O O O O O O O Hf Hf Hf Hf O O O O O Hf O O Hf Hf O O Hf Hf O O Hf Hf O Hf Hf O O Sr O Sr O Al Sr O Sr O O Sr O O O Sr O Al", "tags": "00011101110100101100001110110011101000110001010010101100001001111000111112211211212111211122221112222112222221121112112221112222221211211211122111111111111111111", "positions_angstrom": [[0.65, 7.372, 8.614], [7.923, 1.244, 8.843], [8.606, 9.774, 5.83], [4.512, 2.634, 11.95], [3.457, 9.242, 9.942], [7.545, 7.176, 9.951], [7.054, 9.508, 6.272], [6.193, 8.091, 10.176], [7.836, 2.842, 9.16], [5.08, 9.264, 10.498], [3.577, 5.791, 7.205], [7.668, 0.663, 13.353], [9.646, 9.429, 8.137], [1.666, 3.479, 5.278], [8.96, 7.993, 10.143], [0.365, 2.667, 7.376], [9.716, 4.47, 12.371], [1.397, 5.595, 13.3], [6.63, 6.561, 7.008], [2.725, 1.775, 6.899], [2.504, 6.864, 6.606], [7.392, 6.573, 8.452], [1.309, 0.073, 16.831], [2.51, 0.847, 11.23], [6.124, 2.555, 11.51], [6.426, 0.661, 8.58], [5.557, 0.197, 9.885], [8.355, 4.473, 11.489], [10.016, 9.482, 6.569], [9.395, 3.806, 5.505], [8.794, 3.498, 10.268], [7.753, 5.926, 11.003], [6.782, 1.225, 12.045], [0.58, 0.2, 6.386], [4.788, 9.797, 14.572], [1.262, 1.297, 7.389], [8.175, 3.65, 7.818], [7.003, 2.709, 5.579], [6.328, 2.878, 9.902], [3.733, 5.62, 11.16], [0.353, 3.848, 6.229], [1.536, 0.612, 8.818], [5.041, 6.431, 7.296], [2.59, 0.2, 15.882], [3.737, 4.37, 6.459], [0.868, 4.557, 12.239], [5.783, 1.675, 5.888], [3.136, 2.977, 5.894], [6.99, 3.818, 12.202], [4.432, 2.27, 5.161], [0.004, 0.206, 15.952], [7.929, 3.869, 6.232], [2.763, 4.898, 10.122], [2.148, 10.256, 10.035], [6.676, 9.743, 7.845], [6.801, 7.912, 6.103], [5.627, 1.62, 7.522], [6.175, 0.134, 5.446], [5.55, 7.356, 13.957], [0.434, 5.36, 6.846], [0.163, 8.031, 6.153], [10.252, 8.526, 9.333], [0.862, 9.244, 10.389], [2.1, 8.696, 13.999], [1.758, 3.083, 12.364], [0.928, 6.899, 7.059], [2.892, 5.455, 8.636], [7.207, 5.324, 6.121], [5.638, 8.931, 13.552], [2.942, 2.437, 11.395], [2.932, 3.255, 10.012], [1.222, 5.099, 10.715], [10.229, 2.704, 18.54], [1.502, 0.222, 21.826], [10.246, 8.327, 23.836], [8.505, 9.093, 18.253], [6.725, 8.002, 18.657], [3.25, 1.638, 22.31], [1.499, 3.79, 18.123], [10.292, 1.394, 20.18], [6.751, 0.268, 23.781], [10.28, 4.056, 20.063], [10.248, 6.887, 22.313], [3.52, 7.895, 16.33], [3.135, 9.377, 19.845], [8.467, 5.092, 19.696], [4.998, 8.001, 22.023], [3.286, 6.636, 20.096], [1.462, 10.466, 19.796], [8.903, 4.023, 17.936], [4.999, 9.475, 23.411], [8.51, 5.473, 21.827], [3.249, 0.269, 23.782], [8.496, 7.999, 22.025], [3.292, 2.716, 18.545], [3.177, 1.407, 20.177], [6.964, 5.374, 15.921], [6.745, 8.327, 23.839], [4.998, 2.753, 22.019], [6.75, 5.518, 23.782], [4.999, 4.224, 23.41], [1.517, 5.234, 19.696], [6.78, 9.416, 20.051], [10.252, 5.518, 23.786], [3.249, 5.52, 23.784], [3.25, 8.329, 23.837], [8.51, 0.221, 21.827], [1.501, 5.472, 21.827], [10.251, 0.267, 23.784], [10.192, 7.806, 18.419], [8.356, 6.564, 18.299], [8.499, 2.75, 22.024], [5.044, 6.619, 18.11], [10.331, 9.324, 19.88], [1.547, 6.68, 18.184], [1.498, 8.0, 22.026], [9.82, 7.183, 16.361], [3.328, 7.933, 18.451], [3.247, 6.889, 22.312], [6.746, 6.888, 22.313], [1.499, 9.474, 23.412], [6.946, 7.877, 16.503], [6.742, 4.131, 19.623], [8.719, 1.314, 18.081], [5.004, 0.226, 21.826], [10.251, 3.077, 23.834], [8.499, 9.473, 23.412], [6.747, 3.079, 23.835], [1.502, 2.75, 22.022], [1.501, 4.223, 23.411], [8.469, 0.115, 19.703], [3.251, 3.078, 23.836], [6.67, 6.633, 20.203], [5.024, 5.171, 19.648], [6.748, 1.64, 22.311], [10.264, 6.602, 20.087], [1.391, 9.219, 17.8], [8.502, 4.224, 23.411], [5.068, 0.166, 19.674], [6.773, 1.342, 20.184], [5.262, 6.554, 15.986], [10.25, 1.637, 22.31], [5.0, 5.474, 21.825], [3.236, 4.084, 20.063], [8.207, 10.054, 16.052], [7.136, 9.539, 13.419], [1.621, 6.339, 15.607], [9.217, 0.567, 13.009], [8.173, 6.537, 16.498], [2.317, 7.506, 12.033], [5.045, 9.132, 18.277], [6.752, 2.926, 17.286], [7.297, 1.368, 14.737], [1.442, 1.226, 18.037], [5.006, 5.12, 13.129], [4.619, 4.045, 17.958], [4.798, 1.403, 18.137], [4.828, 9.094, 12.074], [0.871, 0.407, 13.704], [3.984, 5.356, 15.19], [3.278, 9.24, 15.183]]}, "structure_after_r2SCAN": {"cell_angstrom": [10.5, 10.5, 29.0], "elements": "O O O O O Si Si O Si Si Si Si O O O O O O Si O O O Si O Si Si O Si Si O O O O O O Si O O O O Si O O O O Si Si Si O O O Si Si Si O O O O O O O Si O O O Si O O Si Si O O Hf O O O Hf Hf O O O O Hf O O Hf O O Hf O Hf O O O Hf O O O O O Hf Hf O O O O O O O Hf O O O O O O O Hf Hf Hf Hf O O O O O Hf O O Hf Hf O O Hf Hf O O Hf Hf O Hf Hf O O Sr O Sr O Al Sr O Sr O O Sr O O O Sr O Al", "tags": "00011101110100101100001110110011101000110001010010101100001001111000111112211211212111211122221112222112222221121112112221112222221211211211122111111111111111111", "positions_angstrom": [[0.65, 7.372, 8.614], [7.923, 1.244, 8.843], [8.606, 9.774, 5.83], [4.469, 2.681, 11.942], [3.422, 9.266, 9.939], [7.517, 7.203, 9.951], [7.054, 9.508, 6.272], [6.159, 8.112, 10.187], [7.814, 2.852, 9.166], [5.041, 9.298, 10.488], [3.577, 5.791, 7.205], [7.631, 0.712, 13.174], [9.646, 9.429, 8.137], [1.666, 3.479, 5.278], [8.933, 8.01, 10.124], [0.365, 2.667, 7.376], [9.688, 4.538, 12.353], [1.315, 5.704, 13.35], [6.63, 6.561, 7.008], [2.725, 1.775, 6.899], [2.504, 6.864, 6.606], [7.392, 6.573, 8.452], [1.079, 0.498, 16.835], [2.459, 0.903, 11.23], [6.067, 2.623, 11.47], [6.426, 0.661, 8.58], [5.51, 0.208, 9.835], [8.323, 4.505, 11.483], [10.016, 9.482, 6.569], [9.395, 3.806, 5.505], [8.766, 3.512, 10.274], [7.723, 5.953, 10.99], [6.723, 1.251, 11.875], [0.58, 0.2, 6.386], [4.628, 10.039, 14.542], [1.262, 1.297, 7.389], [8.175, 3.65, 7.818], [7.003, 2.709, 5.579], [6.293, 2.938, 9.855], [3.782, 5.623, 11.208], [0.353, 3.848, 6.229], [1.536, 0.612, 8.818], [5.041, 6.431, 7.296], [2.372, 0.534, 15.873], [3.737, 4.37, 6.459], [0.844, 4.666, 12.264], [5.783, 1.675, 5.888], [3.136, 2.977, 5.894], [6.947, 3.861, 12.18], [4.432, 2.27, 5.161], [-0.21, 0.61, 15.92], [7.929, 3.869, 6.232], [2.782, 4.953, 10.16], [2.117, 10.276, 10.063], [6.676, 9.743, 7.845], [6.801, 7.912, 6.103], [5.627, 1.62, 7.522], [6.175, 0.134, 5.446], [5.299, 7.55, 13.972], [0.434, 5.36, 6.846], [0.163, 8.031, 6.153], [10.25, 8.527, 9.345], [0.84, 9.256, 10.39], [1.956, 8.971, 14.005], [1.716, 3.17, 12.376], [0.928, 6.899, 7.059], [2.892, 5.455, 8.636], [7.207, 5.324, 6.121], [5.494, 9.113, 13.58], [2.892, 2.497, 11.412], [2.885, 3.305, 10.024], [1.249, 5.206, 10.751], [9.94, 3.188, 18.587], [1.194, 0.739, 21.871], [9.938, 8.844, 23.881], [8.199, 9.552, 18.3], [6.418, 8.479, 18.692], [2.942, 2.155, 22.355], [1.194, 4.271, 18.15], [9.999, 1.887, 20.208], [6.443, 0.786, 23.826], [9.993, 4.541, 20.116], [9.94, 7.404, 22.358], [3.261, 8.251, 16.367], [2.825, 9.866, 19.881], [8.181, 5.596, 19.772], [4.69, 8.518, 22.068], [2.985, 7.139, 20.139], [1.164, 10.967, 19.842], [8.595, 4.493, 18.023], [4.691, 9.992, 23.456], [8.202, 5.99, 21.872], [2.941, 0.786, 23.828], [8.188, 8.516, 22.07], [2.982, 3.214, 18.596], [2.861, 1.911, 20.214], [6.701, 5.76, 15.957], [6.437, 8.844, 23.884], [4.69, 3.27, 22.064], [6.442, 6.035, 23.827], [4.691, 4.741, 23.455], [1.211, 5.718, 19.759], [6.47, 9.91, 20.075], [9.944, 6.035, 23.831], [2.941, 6.036, 23.829], [2.942, 8.846, 23.882], [8.202, 0.738, 21.872], [1.193, 5.988, 21.872], [9.943, 0.784, 23.829], [9.895, 8.276, 18.454], [8.05, 7.03, 18.329], [8.191, 3.267, 22.069], [4.754, 7.086, 18.176], [10.05, 9.808, 19.889], [1.244, 7.131, 18.222], [1.19, 8.517, 22.071], [9.521, 7.633, 16.38], [3.022, 8.412, 18.5], [2.939, 7.406, 22.357], [6.438, 7.406, 22.358], [1.191, 9.991, 23.457], [6.626, 8.283, 16.511], [6.442, 4.646, 19.738], [8.452, 1.761, 18.099], [4.696, 0.743, 21.871], [9.943, 3.594, 23.879], [8.191, 9.99, 23.457], [6.439, 3.596, 23.88], [1.194, 3.267, 22.068], [1.193, 4.74, 23.456], [8.165, 0.59, 19.745], [2.943, 3.595, 23.881], [6.371, 7.144, 20.246], [4.716, 5.674, 19.734], [6.44, 2.157, 22.356], [9.946, 7.095, 20.121], [1.124, 9.656, 17.813], [8.194, 4.74, 23.456], [4.751, 0.638, 19.72], [6.47, 1.846, 20.176], [4.973, 6.887, 16.082], [9.942, 2.154, 22.355], [4.692, 5.991, 21.87], [2.925, 4.582, 20.111], [7.976, 10.482, 16.093], [7.014, 9.645, 13.427], [1.349, 6.672, 15.685], [9.142, 0.537, 12.733], [7.884, 6.969, 16.532], [2.475, 7.569, 12.247], [4.731, 9.608, 18.313], [6.452, 3.348, 17.626], [7.307, 1.577, 14.463], [1.173, 1.68, 18.016], [5.021, 5.156, 13.365], [4.33, 4.542, 18.024], [4.455, 1.866, 18.173], [4.762, 9.224, 12.059], [0.694, 0.597, 13.68], [3.734, 5.68, 15.217], [3.092, 9.576, 15.204]]}, "run_times": ["melt and quench of 2 cells with the learned potential PET-MAD, 64 runs (161 atoms): 2,512 to 5,317 s each on 4 vCPUs (AMD EPYC, Intel Xeon).", "r²SCAN relaxation, 128 runs (161 atoms): 124 to 1,238 s each on 16 vCPUs (AMD EPYC, Intel Xeon).", "HSE06 single point, 4 runs (161 atoms): 548 to 778 s each on 16 vCPUs (AMD EPYC, Intel Xeon)."]}